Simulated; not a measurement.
{"formula": "Cs2ZrF6", "space_group": "P-3m1", "property": "point defect", "of": {"defect": "interstitial Zr"}, "method": {"name": "r²SCAN supercell at one k-point, searched from several starting structures in PBEsol, corrected for its size, and set against HSE06's band edges", "program": "VASP 6.6.1, with our DFT code for the band edges and the permittivity, and pydefect 0.10.1 for the correction"}, "notes": ["Charges from +4 to −2 were calculated, in a supercell of 54 atoms whose images lie 10.0 Å apart. There, at one mean-value k-point, away from Γ, VASP relaxed 20 defect structures with PBEsol, and then, with r²SCAN, the best at each charge that the defect held. A relaxation stops, often at its first step in the second functional, once it is predicted to gain under 4 meV more in the first or 8 meV in the second, and that gain is counted. One that runs out of steps may have up to 50 meV left. The size correction (after Kumagai and Oba) uses a static permittivity of 7.5 to 7.6 by axis.", "Each charge's spin was chosen at a k-point that splits degenerate levels, and in PBEsol unless another came close there, so a higher one may be the true one. Only its likeliest places were calculated, so a lower one may have been missed. Only the nearest neighbours are listed, so longer bonds may be left out.", "The remaining notes are on the crystal's structure and ground state.", "The gap of a halide in r²SCAN is typically 25 to 35% too narrow, by our tests."], "caution": "Some of these results are doubtful; see the notes after them.", "values": {"stable_charges": null, "transition_levels": null, "formation_energy_with_fermi_level_at_valence_band_top_eV": null, "formation_energy_with_fermi_level_in_mid_gap_eV": null}, "structure": {"cell": {"a": 6.4, "c": 4.977}, "sites": [["Cs", "2d", "1/3", "2/3", 0.3023], ["Zr", "1a", 0, 0, 0], ["F", "6i", 0.1521, 0.8479, 0.7771]], "relaxed_in": "r²SCAN", "starting_structure": "a measured one from the Crystallography Open Database"}, "ground_state": {"method": "r²SCAN", "program": "our DFT code", "energy_above_hull_meV_per_atom": 0, "magnetic_order": "none"}, "notes_on_the_results": {"notes": ["The band edges are HSE06's, by our DFT code, 9.2 eV apart. Aligned by the mean electrostatic potential, HSE06's valence-band top lies 1.06 eV below r²SCAN's, and its conduction-band bottom 0.48 eV above r²SCAN's, whose gap is 7.68 eV with the supercell's settings. Unless it is said below, a deep level stays put while those edges move, so its depth changes by that edge's shift.", "The defect's levels aren't settled, since at a charge of +4 and +3 the whole cell rearranged.", "The study goes on without counting those runs of the defect, so none of the numbers below is settled. As the Fermi level rises through the gap, the defect's charge goes from +4 to +2, then +1, then 0, then −1. (+4/+2) lies 5.22 eV above the valence-band top and 4.00 eV below the conduction-band bottom. It takes more than one electron at once (negative U), and there the charge +3 lies 0.59 eV higher. (+2/+1) lies 6.29 eV above the valence-band top and 2.93 eV below the conduction-band bottom. (+1/0) lies 7.54 eV above the valence-band top and 1.67 eV below the conduction-band bottom. (0/−1) lies 7.72 eV above the valence-band top and 1.49 eV below the conduction-band bottom.", "At a charge of +4, it has 7 F at 1.99 to 2.24 Å, and 2 F atoms have moved 1.4 to 1.5 Å towards it. At a charge of +2, with two unpaired electrons and 91% of the atoms' spin on one Zr, it has 4 F at 2.18 Å. At a charge of +1, with three unpaired electrons and 73% of the atoms' spin on one Zr, it has 4 F at 2.23 to 2.27 Å. At a charge of 0, it has 4 F at 2.24 Å. At a charge of −1, with one unpaired electron and 67% of the atoms' spin on one Zr, it has 4 F at 2.14 to 2.42 Å, and one Cs atom has moved 1.0 Å away from it.", "Formation energy, not settled: −0.02 eV with the Fermi level in mid-gap (−18.45 eV at the valence-band top and 4.33 eV at the conduction-band bottom), under the conditions of growth that favour the defect most, with a chemical potential, counted from the element at 0 K, of 0.00 eV for Zr, in equilibrium with elemental Zr. Under the conditions that favour it least, it costs 17.46 eV more. Where the energy is below zero, the defect would form until it had moved the Fermi level.", "At a charge of +1 the defect can capture a hole from the valence-band top, which frees 6.29 eV. Its luminescence isn't settled, since its levels aren't, so these numbers are only for information. The atoms then move, by 6.0 amu^½ Å in mass-weighted distance, and give 1.56 eV to phonons, so the emission peaks at 4.73 eV. Of that relaxation, 0.37 eV is the correction for the cell's size, mostly for the ions' polarisation beyond it. The motion and its forces are only those within the cell. By the forces that set off that motion, the phonons' mean energy is 34 meV, and so the Huang–Rhys factor is 46. That makes the band 0.54 eV wide at half its height in the cold, and 0.71 eV at 300 K. The two states' parabolas cross 3.6 eV up, which is the classical barrier to capture without light. Any error in HSE06's gap passes into these energies.", "At a charge of +4 and +3 at least one starting structure didn't settle, or rearranged the whole cell, and is left out. Where Zr has a partly filled d or f shell, its levels are less sure, since r²SCAN misplaces such a shell.", "These further numbers aren't settled. States at a charge of +4 and +3 aren't counted, since the whole cell rearranged. If they are counted, then by r²SCAN's own states, at +4, +3, +2, +1, 0, −1 and −2, (+4/+1) lies 2.72 eV below the conduction-band bottom, and the uncounted state at a charge of +3 misses being stable by 0.49 eV. The formation energy in mid-gap is then −2.78 eV, under the conditions of growth that favour the defect most.", "The remaining notes are on the crystal's structure and ground state.", "Learned potentials relaxed some other structures of this formula and put them higher, and DFT didn't calculate them, so one may still be lower."], "on_the_method": {"known_error": "This sort of defect wasn't checked systematically, but donors' levels deeper than 0.1 eV were 0.4 eV from measured ones on average, and anion vacancies' 0.6 eV; formation energies were 0.5 eV off for Schottky and Frenkel pairs, nearly all in halides, and a like calculation of neutral oxygen vacancies was 0.8 eV off."}}, "run_times": {"this_property": ["Our DFT code, r²SCAN single point (9 atoms, 60 k-points): 10 s on 4 vCPUs (Intel Xeon).", "Our DFT code, HSE06 single point with band energies (9 atoms, 36 k-points, bands at 2 k-points): 24 s on 16 vCPUs (Intel Xeon).", "Our DFT code, r²SCAN single point with band energies (9 atoms, 150 k-points, bands at 4 k-points): 12 s on 4 vCPUs (Intel Xeon).", "Our DFT code, r²SCAN DFPT Γ-point phonons, permittivity and Born charges with their ground state (9 atoms, 60 k-points, further k-points of its own for the field's response): 15 s on 16 vCPUs (AMD EPYC).", "pydefect, finite-size charge corrections, 29 runs: 1 to 3 s each on 4 vCPUs, summing to 61 s.", "Its runs, timed or not, include those on the perfect crystal, and any on an element, but not those behind its hull of competing phases."]}}